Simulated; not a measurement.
{"layers_of": "B", "formula": "B", "series": "Only the coverage changes.", "face": "Pt(111)", "about": "Part of a network of reactions for the thermal atomic layer deposition of Pt on itself. The slab was cut from the crystal at rev-vdW-DF2's lattice (a = 3.954 Å), and is 6.8 Å thick, with its lowest 50% of atoms held. In rev-vdW-DF2's tests of this slab with Cl, CO and an adatom, a finer k-mesh than the energies' moved an energy of adsorption by up to 0.02 eV (1.5%), a wider cell (where the site was the same) by 0.03 eV (1.7%), and more held layers by 0.04 eV (2.7%), where the percentages are of those energies' mean size.", "method": "Plane-wave PAW DFT in our DFT code. rev-vdW-DF2 made the structures and vibrations, from starts that learned potentials proposed, and r²SCAN+rVV10, optB88-vdW and RPBE are single points on those structures. optB88-vdW is close kin to rev-vdW-DF2, so their agreement shows little. RPBE has no dispersion, so it binds large fragments too weakly, to the slab and to each other. A star marks what is adsorbed. Energies are electronic, with no zero-point energy unless they say so. PET-MAD ran with D3 dispersion. The slab is Pt76, with its lowest 38 atoms held, in a cell of 1.29 nm² by 22.5 Å, with a dipole correction. Its k-mesh is 2×2 shifted for structures and 3×3 shifted for energies, which are extrapolated from a Gaussian smearing of 0.2 eV. Each energy had a search for lower electronic states. rev-vdW-DF2's also tested for a magnet, and the other methods have spin only where it found one. Each layer is the lowest that was found with every copy whole and touching the slab, and with no atom of the slab over about 1.8 Å from its site. It has to repeat with the cell, so an order that doesn't fit is missed. Copies may not come within bonding distance, of about 1.25 single bonds, except by metal, Si or B atoms, or as bare P. Nothing here tests a layer against breaking up, or against a compound of the film.", "known_errors": ["Against 9 binding energies of H, O and small molecules on Ru, Rh and Ir, derived from measurements, the mean absolute error was 0.33 eV (29% of the mean size) in rev-vdW-DF2, 0.49 (43%) in r²SCAN+rVV10, 0.33 (29%) in optB88-vdW and 0.29 (25%) in RPBE. In rev-vdW-DF2, all of them were too strong. RPBE's error is mostly that of NH₃ and two alkanes, which it binds too weakly or not at all. In rev-vdW-DF2, 7 differences between them of over 0.2 eV (0.61 on average) were 25% off, and 100% had the right sign. So rev-vdW-DF2 missed our pass mark (0.2 eV and 25%, with differences under 50% off and 85% right in sign). Trends between faces are barely tested. No measured case had a halogen, a precursor or a large ligand, or was on Mo or a compound.", "Against the 7 densest layers seen in vacuum on Ru and Rh, the mean absolute error was 0.10 of a layer (17% of the mean size) in rev-vdW-DF2, 0.14 (23%) in r²SCAN+rVV10, 0.10 (17%) in optB88-vdW and 0.08 (14%) in RPBE. Ours end where one more molecule binds by under 30 kT, partly at assumed temperatures, and Cl's and Br's were 56% and 31% too dense in rev-vdW-DF2, though slow sticking may limit the measured ones. Against 2 measured falls of binding with coverage on Ru, the mean absolute error was 0.18 eV (41% of the mean size) in rev-vdW-DF2, 0.15 (34%) in r²SCAN+rVV10, 0.18 (40%) in optB88-vdW and 0.07 (16%) in RPBE. So rev-vdW-DF2 met our pass mark (20% in the layers, and 0.2 eV and 50% in the falls). No measured case was of a large ligand, or on Mo or a compound.", "For 42 random fragments and faces, a search twice as long from another seed differed by 0.010 eV a copy on average over 216 counts (4% of their mean change with coverage), and 0.24 at worst, where no atom of the slab had moved by over 0.8 Å. Where one had, it was 0.037 eV a copy on average over 69 counts (11% of their mean change with coverage), and 0.23 at worst.", "In 54 random cases with no spin in the narrower cells, VASP's r²SCAN+rVV10 gave the changes in a copy's mean energy with coverage within 0.011 eV of this program's on average (2.4% of their mean size), and 0.05 eV at worst."], "search": "At each count the learned potential PET-MAD began 64 to 144 relaxations, of ordered and random arrangements and of changes to the lowest. Another learned potential also ranked the lowest, with short anneals. DFT relaxed up to 4 of each count, and a lower one may exist.", "reaction": "BH3(g) → B* + 1.5 H2(g)", "how_to_read": "A further copy's energy is the mean for those added since the row before. Structures have z from the clean slab's highest atom. Only the last listed copy vibrates, with everything else still, and it needn't be a typical one.", "clean_face_in_rev-vdW-DF2": {"sides_Å": [[12.19, 0.0], [-6.09, 10.55]], "repeats_of_its_smallest_cell": 19, "work_function_eV": 5.95, "highest_atoms_Å": "Pt -1.60 6.85 -2.30; Pt -1.92 9.63 -2.30; Pt 1.61 0.18 -2.30; Pt 1.29 2.96 -2.30; Pt 0.96 5.74 -2.30; Pt 0.64 8.51 -2.30; Pt 3.85 1.85 -2.30; Pt 3.53 4.63 -2.30; Pt 3.21 7.40 -2.30; Pt 2.89 10.18 -2.30; Pt 6.42 0.74 -2.30; Pt 6.10 3.52 -2.30; Pt 5.78 6.29 -2.30; Pt 5.45 9.07 -2.30; Pt 8.66 2.40 -2.30; Pt 8.34 5.18 -2.30; Pt -4.17 7.96 -2.30; Pt 11.23 1.29 -2.30; Pt -1.28 4.07 -2.30; Pt -3.20 6.67 0.00; Pt -3.52 9.45 0.00; Pt 0.01 0.00 0.00; Pt -0.31 2.78 0.00; Pt -0.63 5.56 0.00; Pt -0.96 8.34 0.00; Pt 2.25 1.67 0.00; Pt 1.93 4.45 0.00; Pt 1.61 7.23 0.00; Pt 1.29 10.01 0.00; Pt 4.82 0.56 0.00; Pt 4.50 3.34 0.00; Pt 4.18 6.12 0.00; Pt 3.86 8.89 0.00; Pt 7.06 2.23 0.00; Pt 6.74 5.01 0.00; Pt 6.42 7.78 0.00; Pt 9.63 1.12 0.00; Pt 9.31 3.89 0.00"}, "layers": [{"copies": 1, "per_nm²": 0.8, "each_further_copy_eV": {"rev-vdW-DF2": -1.97, "r²SCAN+rVV10": -2.07, "optB88-vdW": -1.81, "RPBE": -1.77, "range": "0.30 eV, 16% of their mean size (0.26 eV without RPBE)", "signs": "agree"}, "in_rev-vdW-DF2": {"copies_by_their_bonds": {"B to 6 Pt": 1}, "bonds_to_the_slab_Å": {"B–Pt": "2.07 to 2.15"}, "copies_under_a_slab_atom": 1, "mean_bader_charge_e": 0.59, "work_function_eV": 5.94, "largest_move_of_a_slab_atom_Å": 0.3, "the_last_copy's_wavenumbers_cm-1": "490 499 560", "structure_Å": "B -2.56 8.15 -0.89"}}, {"copies": 3, "per_nm²": 2.3, "each_further_copy_eV": {"rev-vdW-DF2": -1.95, "r²SCAN+rVV10": -2.03, "optB88-vdW": -1.79, "RPBE": -1.76, "range": "0.27 eV, 14% of their mean size (0.24 eV without RPBE)", "signs": "agree"}, "mean_of_all_copies_eV": {"rev-vdW-DF2": -1.96, "r²SCAN+rVV10": -2.04, "optB88-vdW": -1.8, "RPBE": -1.77}, "in_rev-vdW-DF2": {"copies_by_their_bonds": {"B to 6 Pt": 3}, "bonds_to_the_slab_Å": {"B–Pt": "2.05 to 2.18"}, "to_the_nearest_other_copy_Å": "2.80 to 4.86", "copies_under_a_slab_atom": 3, "mean_bader_charge_e": 0.59, "work_function_eV": 5.92, "largest_move_of_a_slab_atom_Å": 0.56, "the_last_copy's_wavenumbers_cm-1": "423 483 573", "structure_Å": "B -2.53 8.09 -0.83; B 2.89 3.16 -0.92; B -0.31 9.80 -0.82"}}, {"copies": 6, "per_nm²": 4.7, "mean_of_all_copies_eV": {"rev-vdW-DF2": -1.76, "r²SCAN+rVV10": -1.93, "optB88-vdW": -1.59, "RPBE": -1.5}, "in_rev-vdW-DF2": {"copies_by_their_bonds": {"B to 4 Pt": 3, "B to 6 Pt": 3}, "bonds_to_the_slab_Å": {"B–Pt": "1.96 to 2.21"}, "to_the_nearest_other_copy_Å": "2.82 to 3.79", "copies_under_a_slab_atom": 2, "mean_bader_charge_e": 0.57, "work_function_eV": 5.82, "largest_move_of_a_slab_atom_Å": 0.85, "the_last_copy_is_bonded": "B to 4 Pt", "the_last_copy's_wavenumbers_cm-1": "378 426 745", "structure_Å": "B -2.28 8.78 0.95; B -0.33 9.76 -0.84; B 4.14 7.49 0.71; B 7.46 6.46 -0.78; B 10.27 2.69 -0.84; B 8.16 3.12 1.01"}}, {"copies": 9, "per_nm²": 7.0, "mean_of_all_copies_eV": {"rev-vdW-DF2": -1.75, "r²SCAN+rVV10": -1.89, "optB88-vdW": -1.57, "RPBE": -1.5}, "in_rev-vdW-DF2": {"copies_by_their_bonds": {"B to 6 Pt": 5, "B to 4 Pt": 3, "B to 3 Pt": 1}, "bonds_to_the_slab_Å": {"B–Pt": "1.98 to 2.61"}, "to_the_nearest_other_copy_Å": "2.86 to 3.79", "copies_under_a_slab_atom": 4, "mean_bader_charge_e": 0.57, "work_function_eV": 5.67, "largest_move_of_a_slab_atom_Å": 1.19, "the_last_copy_is_bonded": "B to 6 Pt", "the_last_copy's_wavenumbers_cm-1": "346 444 600", "structure_Å": "B -3.14 8.79 -0.55; B 5.00 5.08 -0.80; B 2.85 7.22 0.95; B 7.91 4.00 1.36; B -0.98 7.03 0.96; B 5.21 2.23 -0.67; B 0.97 3.97 0.85; B -0.15 9.72 -0.75; B 1.12 1.26 -0.55"}}, {"copies": 12, "per_nm²": 9.3, "mean_of_all_copies_eV": {"rev-vdW-DF2": -1.66, "r²SCAN+rVV10": -1.78, "optB88-vdW": -1.5, "RPBE": -1.42}, "in_rev-vdW-DF2": {"copies_by_their_bonds": {"B to 4 Pt": 6, "B to 6 Pt": 3, "B to 5 Pt": 3}, "bonds_to_the_slab_Å": {"B–Pt": "1.92 to 2.47"}, "to_the_nearest_other_copy_Å": "2.37 to 3.20", "copies_under_a_slab_atom": 7, "mean_bader_charge_e": 0.6, "work_function_eV": 5.38, "largest_move_of_a_slab_atom_Å": 1.57, "the_last_copy_is_bonded": "B to 5 Pt", "the_last_copy's_wavenumbers_cm-1": "437 469 625", "structure_Å": "B -3.03 7.46 -0.58; B 6.84 5.14 -0.78; B 3.01 6.54 1.27; B 9.10 2.22 0.96; B -0.76 6.30 0.73; B 5.43 2.14 -0.72; B 3.86 4.46 -0.14; B 8.18 0.93 -0.80; B -0.22 10.10 1.10; B 0.91 3.12 1.19; B 2.06 8.66 -0.72; B 0.29 0.73 -0.68"}}, {"copies": 15, "per_nm²": 11.7, "mean_of_all_copies_eV": {"rev-vdW-DF2": -1.43, "r²SCAN+rVV10": -1.53, "optB88-vdW": -1.27, "RPBE": -1.19}, "in_rev-vdW-DF2": {"copies_by_their_bonds": {"B to 4 Pt": 7, "B to 3 Pt": 3, "B to 6 Pt": 3, "B to 5 Pt": 2}, "bonds_to_the_slab_Å": {"B–Pt": "1.99 to 2.54"}, "to_the_nearest_other_copy_Å": "1.63 to 2.97", "contacts_of_bonding_length_between_copies": {"B–B": 3}, "copies_under_a_slab_atom": 6, "mean_bader_charge_e": 0.46, "work_function_eV": 5.45, "largest_move_of_a_slab_atom_Å": 1.45, "the_last_copy_is_bonded": "B to 3 Pt", "the_last_copy's_wavenumbers_cm-1": "313 394 854", "structure_Å": "B -0.34 10.47 1.69; B 2.21 8.42 -0.65; B 5.59 2.06 -0.65; B 2.92 3.22 -0.81; B 3.06 6.83 1.55; B 0.60 1.06 1.23; B 6.83 4.97 -0.82; B 7.01 6.68 1.34; B 9.62 1.02 -0.87; B -1.02 1.40 1.54; B -3.83 8.11 -0.01; B -0.99 7.28 1.46; B 0.87 4.30 0.76; B 8.44 2.85 1.14; B -0.38 8.85 1.83"}}, {"copies": 19, "per_nm²": 14.8, "mean_of_all_copies_eV": {"rev-vdW-DF2": -1.33, "r²SCAN+rVV10": -1.42, "optB88-vdW": -1.18, "RPBE": -1.09}, "in_rev-vdW-DF2": {"copies_by_their_bonds": {"B to 3 Pt": 5, "B to 6 Pt": 5, "B to 2 Pt": 5, "B to 5 Pt": 2, "B to 4 Pt": 2}, "bonds_to_the_slab_Å": {"B–Pt": "1.97 to 2.56"}, "to_the_nearest_other_copy_Å": "1.63 to 3.23", "contacts_of_bonding_length_between_copies": {"B–B": 11}, "copies_under_a_slab_atom": 7, "mean_bader_charge_e": 0.35, "work_function_eV": 5.42, "largest_move_of_a_slab_atom_Å": 1.49, "the_last_copy_is_bonded": "B to 2 Pt", "the_last_copy's_wavenumbers_cm-1": "423 499 837", "structure_Å": "B -0.42 10.34 1.74; B -1.86 9.42 1.68; B 1.58 9.72 -0.75; B 6.84 2.24 -0.68; B 2.72 2.87 -0.69; B 3.85 7.28 -0.07; B 1.02 0.64 1.75; B 0.37 7.09 1.84; B 5.22 4.91 -0.88; B 6.78 6.32 1.40; B 10.14 2.23 -0.47; B -0.64 1.27 1.49; B -4.71 7.76 1.78; B -2.31 5.35 -0.80; B 0.84 3.87 2.06; B 0.65 5.49 1.99; B 0.60 2.27 2.17; B 8.26 2.95 1.62; B -0.30 8.61 1.92"}}, {"copies": 21, "per_nm²": 16.3, "mean_of_all_copies_eV": {"rev-vdW-DF2": -1.25, "r²SCAN+rVV10": -1.33, "optB88-vdW": -1.11, "RPBE": -1.02}, "in_rev-vdW-DF2": {"copies_by_their_bonds": {"B to 4 Pt": 6, "B to 3 Pt": 6, "B to 2 Pt": 4, "B to 5 Pt": 3, "B to 6 Pt": 1, "B to 1 Pt": 1}, "bonds_to_the_slab_Å": {"B–Pt": "1.99 to 2.64"}, "to_the_nearest_other_copy_Å": "1.60 to 3.31", "contacts_of_bonding_length_between_copies": {"B–B": 18}, "copies_under_a_slab_atom": 6, "mean_bader_charge_e": 0.34, "work_function_eV": 5.36, "largest_move_of_a_slab_atom_Å": 1.6, "the_last_copy_is_bonded": "B to 3 Pt", "the_last_copy's_wavenumbers_cm-1": "350 389 899", "structure_Å": "B -4.27 7.98 1.43; B 2.95 7.78 1.37; B 4.82 5.54 -0.56; B 3.99 8.87 -0.85; B 7.07 3.80 1.53; B 8.92 5.42 -0.25; B 1.39 0.92 1.48; B -0.26 1.31 1.67; B -0.32 6.98 1.26; B 0.90 2.57 1.86; B 6.64 2.18 -0.72; B 9.78 1.21 -0.70; B -0.81 2.81 2.18; B 2.86 2.86 -0.78; B 0.23 4.16 1.76; B 0.04 10.56 1.75; B -1.53 4.32 2.31; B -1.57 10.33 1.85; B -0.59 5.64 2.26; B 1.05 5.74 2.02; B 2.58 6.06 1.68"}}, {"copies": 28, "per_nm²": 21.8, "mean_of_all_copies_eV": {"rev-vdW-DF2": -1.12, "r²SCAN+rVV10": -1.16, "optB88-vdW": -0.98, "RPBE": -0.87}, "in_rev-vdW-DF2": {"copies_by_their_bonds": {"B to 2 Pt": 15, "B to 3 Pt": 6, "B to 1 Pt": 3, "B to 4 Pt": 1, "B to 5 Pt": 1, "no bond to the slab": 1, "B to 6 Pt": 1}, "bonds_to_the_slab_Å": {"B–Pt": "2.02 to 2.64"}, "to_the_nearest_other_copy_Å": "1.62 to 3.48", "contacts_of_bonding_length_between_copies": {"B–B": 38}, "copies_under_a_slab_atom": 3, "mean_bader_charge_e": 0.19, "work_function_eV": 5.27, "largest_move_of_a_slab_atom_Å": 1.59, "the_last_copy_is_bonded": "B to 2 Pt", "the_last_copy's_wavenumbers_cm-1": "430 468 919", "structure_Å": "B -0.78 4.32 2.15; B 9.25 3.92 -0.91; B 0.26 3.08 2.22; B 0.94 4.31 -0.72; B 7.95 2.32 1.66; B -3.63 8.04 1.82; B 7.06 7.46 2.05; B -2.15 8.99 1.71; B 0.03 1.32 1.93; B 1.81 9.40 2.36; B 1.59 1.98 2.25; B 8.00 0.53 1.95; B 10.85 0.39 1.90; B 3.37 10.08 1.91; B 2.79 6.15 1.69; B 5.67 6.63 2.36; B 6.52 1.33 1.88; B 4.53 3.19 -0.84; B 3.25 1.94 2.15; B 2.84 8.15 1.92; B 4.05 7.08 2.36; B 6.03 4.89 2.13; B -1.54 5.75 2.07; B 7.28 3.86 1.89; B 0.41 10.23 2.23; B 1.42 0.57 1.20; B 4.42 5.48 2.16; B -2.00 7.29 1.81"}}, {"copies": 30, "per_nm²": 23.3, "mean_of_all_copies_eV": {"rev-vdW-DF2": -1.03, "r²SCAN+rVV10": -1.06, "optB88-vdW": -0.89, "RPBE": -0.78}, "in_rev-vdW-DF2": {"copies_by_their_bonds": {"B to 1 Pt": 12, "B to 2 Pt": 10, "B to 3 Pt": 6, "B to 6 Pt": 1, "no bond to the slab": 1}, "bonds_to_the_slab_Å": {"B–Pt": "2.00 to 2.57"}, "to_the_nearest_other_copy_Å": "1.63 to 3.56", "contacts_of_bonding_length_between_copies": {"B–B": 53}, "copies_under_a_slab_atom": 1, "mean_bader_charge_e": 0.15, "work_function_eV": 5.2, "largest_move_of_a_slab_atom_Å": 1.29, "the_last_copy_is_bonded": "B to 2 Pt", "the_last_copy's_wavenumbers_cm-1": "404 607 635", "structure_Å": "B 1.67 9.15 2.03; B -0.83 4.75 2.36; B -1.78 6.11 2.32; B 0.04 9.31 1.96; B -2.34 7.65 1.90; B -2.59 4.61 2.38; B -1.59 9.36 2.09; B 0.41 3.76 1.85; B 2.72 7.74 1.80; B -3.24 9.08 2.22; B 8.68 6.11 2.10; B -2.19 5.39 -1.14; B 2.16 3.38 1.93; B 3.75 6.24 2.14; B 8.90 3.14 2.40; B 3.33 0.03 1.48; B 3.33 4.57 2.09; B 3.42 9.27 2.31; B 9.66 1.66 2.17; B 4.26 7.86 2.53; B 0.95 2.06 1.66; B 7.01 6.23 1.94; B -4.83 9.25 1.82; B 8.63 0.21 1.99; B 6.31 1.93 1.82; B 5.47 6.77 2.37; B 7.89 1.80 2.29; B 4.34 10.73 2.12; B 5.12 5.20 1.72; B -1.64 3.22 1.82"}}], "denser_layers": "The search stopped at our limit of 24 copies a nm². The last rows may lie past any real saturation.", "unevenness": "In rev-vdW-DF2 these counts lie above patches of a thinner and a denser layer: 6 (0.23 eV a cell), 15 (0.85 eV a cell), 21 (0.35 eV a cell). Either the copies gather into islands, or the denser layer rebuilds the face, or the cell or the search missed a lower arrangement.", "whether_the_methods_agree_on_further_copies": {"margin_eV": 0.05, "on_each_member's_sign": {"agree": 2, "disagree": 0}, "on_each_pair's_order": {"agree": 0, "disagree": 0, "too_close_to_tell": 1}}, "doubts": ["Some of these results are doubtful; see the notes after them."], "notes_on_the_results": {"doubts": ["With 6, 9, 12, 15, 19, 21, 28, 30 in the cell, atoms of the slab move by up to 1.6 Å, which the listed structures don't show. So those energies include a lifting of atoms or a rebuilding of the face, which wasn't searched for itself. They can lie several eV a cell above the lowest, so no further copy's energy is listed between such a row and the next."]}, "run_times": ["a search for a fragment's layers with the learned potential PET-MAD (106 atoms): 5,967 s on 16 vCPUs (Intel Xeon).", "anneals by molecular dynamics, and relaxations with a learned potential, and not DFT, 10 runs (77 to 106 atoms): 94 to 157 s each on one shared H100.", "relaxations with a learned potential, and not DFT, 10 runs (77 to 106 atoms): 1 to 3 s each on one shared H100.", "rev-vdW-DF2 relaxation of a slab in our DFT code, 41 runs (76 to 106 atoms): 70 to 908 s each on 16 vCPUs (AMD EPYC, Intel Xeon).", "rev-vdW-DF2 single point on a slab in our DFT code, with a search for lower electronic states, 12 runs (76 to 106 atoms): 46 to 1,726 s each on 16 vCPUs (AMD EPYC, Intel Xeon).", "r²SCAN+rVV10 single point on a slab in our DFT code, with a search for lower electronic states, 11 runs (76 to 106 atoms): 208 to 581 s each on 16 vCPUs (AMD EPYC, Intel Xeon).", "optB88-vdW single point on a slab in our DFT code, with a search for lower electronic states, 11 runs (76 to 106 atoms): 71 to 206 s each on 16 vCPUs (AMD EPYC, Intel Xeon).", "RPBE single point on a slab in our DFT code, with a search for lower electronic states, 11 runs (76 to 106 atoms): 44 to 145 s each on 16 vCPUs (AMD EPYC, Intel Xeon).", "rev-vdW-DF2 force constants of an adsorbate by finite differences in our DFT code, 10 runs (77 to 106 atoms): 143 to 544 s each on 16 vCPUs (AMD EPYC, Intel Xeon)."]}